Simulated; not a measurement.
{"formula": "NiPt3", "space_group": "Cmmm", "property": "core-level shift in X-ray photoemission", "of": {"line": "Pt 4f", "reference": "platinum, in space group 225"}, "method": {"name": "r²SCAN without spin–orbit coupling, with a core electron lifted to the Fermi level on one atom in a supercell of 32 atoms, and the valence electrons relaxed (ΔSCF). Our own script subtracts the reference crystal's result", "program": "VASP 6.6.1", "known_error": "Our only tests on magnets were ten lines of Fe, Co, Ni, NiO, Co₃Sn₂S₂, CuBi₂O₄ and VN (to which r²SCAN gives moments), of which divalent Cu's lay 1.5 eV below the measured one, and the others from 0.7 below to 0.4 above, while in ionic oxides without moments most lines were about 1 eV too high."}, "notes": ["The sites of Pt are numbered as the structure lists them, and a value without a site is the mean over its atoms.", "A positive shift is a higher binding energy than the reference's. The initial-state part is from the level's depth in the ground state, and the screening part is positive where the hole is screened less well than in the reference. Satellites, vibrations and surfaces are left out.", "The level's depth is from the crystal's own cell, and the screening part from two runs of the supercell with the same settings, with the hole and without. There the hole's atom is a species of its own, and the others may have softer PAW files.", "The reference was calculated at its measured structure.", "The remaining notes are on the crystal's structure and ground state.", "r²SCAN can give a metal moments that are too large, or that the real one lacks, and can choose the wrong order."], "structure": {"cell": {"a": 5.435, "b": 7.715, "c": 2.751}, "sites": [["Ni", "2a", 0, 0, 0], ["Pt", "2b", 0.5, 0, 0], ["Pt", "4f", 0.25, 0.25, 0.5]], "relaxed_in": "r²SCAN", "starting_structure": "a calculated one from the Alexandria database"}, "values": {"binding_energy_from_the_fermi_level_eV": 71.39, "binding_energy_shift_eV": 0.32, "initial_state_part_eV": 0.1, "screening_part_eV": 0.22, "binding_energy_from_the_fermi_level_by_site_eV": {"Pt1": 71.54, "Pt2": 71.32}, "binding_energy_shift_by_site_eV": {"Pt1": 0.47, "Pt2": 0.25}, "initial_state_part_by_site_eV": {"Pt1": 0.3, "Pt2": 0.01}, "screening_part_by_site_eV": {"Pt1": 0.17, "Pt2": 0.24}, "counted_from": "the Fermi level", "reference_counted_from": "the Fermi level"}, "ground_state": {"method": "r²SCAN", "program": "our DFT code", "energy_above_hull_meV_per_atom": 10, "magnetic_order": "ferromagnetic"}, "notes_on_the_results": {"notes": ["The spins were started in the crystal's ferromagnetic order. The reference, platinum, is calculated with no moments allowed, so any shift includes what the moments themselves do.", "The remaining notes are on the crystal's structure and ground state.", "Another structure of this formula, one built by analogy with a form of CoPt₃, in space group R-3m, lies 7 meV per atom below the crystal."]}, "run_times": {"this_property": ["VASP, r²SCAN ground state with its core levels, 2 runs: 17 s (1 atom, 24×24×24 k-mesh) and 9.3 min (4 atoms, 3,456 k-points, spin-polarised) on 16 vCPUs (AMD EPYC).", "VASP, r²SCAN ΔSCF core-level binding energy from a ground state and a core-hole run, 3 runs (4×4×4 k-mesh): from 4.8 min (27 atoms) to 41 min (32 atoms, spin-polarised) on 16 vCPUs (AMD EPYC), summing to 71 min.", "Together these used 21 vCPU-hours.", "Its runs, timed or not, include those on its reference."]}}